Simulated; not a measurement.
{"film": "amorphous Ga–Zn oxide (Ga:Zn = 1:2)", "defect": "one added H", "method": "Plane-wave PAW DFT in VASP 6.6.1, with the potentials In_d, Ga_d_GW, Zn, O and H, at 450 eV, in a periodic amorphous cell of about 72 metal atoms, made self-consistent at the one k-point (¼, ¼, ¼). Each run begins with a rough one in PBEsol, which in a charged cell gives a BRMIX warning, as it starts from neutral atoms. Every run is a single point at a structure that r²SCAN relaxed in our DFT code, in a cell that a learned potential had quenched. A defect's structure is a minimum from a search about one site. It needn't be the lowest there, nor its charge the stable one. The cell has one defect for about 100 O, and a uniform background cancels any charge. Its O are matched to the perfect film's by the least movement, which also names any vacant site, and a distance from the defect is from the nearest of that site and its H. r²SCAN and LAK are meta-GGAs, and HSE06 is a screened hybrid. A hyperfine coupling, as ESR or ENDOR sees it, is between the cell's one unpaired electron and a nucleus, with the atoms at rest, scalar relativity and no spin–orbit coupling. It has an isotropic (Fermi contact) part and a dipolar one, and its principal values include both. The core's polarisation is included for O, and left out for the metals. The nuclear g-factors are 5.586 for ¹H, −0.758 for ¹⁷O, 1.231 for ¹¹⁵In, 1.344 for ⁶⁹Ga and 0.350 for ⁶⁷Zn, from PySCF's table. An atom's spin is that within its own sphere, so the atoms' spins add up to less than one, and H's small sphere holds only about 37% of a neutral H atom's. The spread is the share of the atoms over which the spin lies, by the participation ratio of their spins' sizes. The pattern's standard deviation is that in field of all the ESR lines together, resolved splittings included, from the couplings of all the cell's In, Ga and H, taken as those isotopes, over all directions, at a g of 2 and in a much greater field. It isn't one line's width, and where one nucleus gives most of it, ESR may see separate lines. In, Ga and Zn count as bonded to O within 2.65, 2.35 and 2.5 Å, and to H within 2.45, 2.2 and 2.25, and H to O within 1.3.", "film's_making": "The film is modelled by 7 cubic, periodic and stoichiometric cells of 156 atoms, with no surface and no hydrogen of their own. A learned potential cooled each from a melt, at 30 K/ps from 1,900 to 700 K, at no pressure. Most compositions were cooled more slowly, but those like this one then tend to crystallise. 1 more of this film's cells was dropped for beginning to crystallise. r²SCAN relaxed the cells to zero pressure, though a cube keeps a shear stress of about 1 GPa, and aged them: it put a vacancy (neutral, and +2) or a proton at each O, or a hydride beside each metal atom, relaxed, undid that and relaxed again, and kept any form that was over 0.04 eV lower with no O–O or metal–metal bond. A wider search can still find lower ones. A sputtered or ALD film isn't made so, and its structure may differ.", "known_errors": "Such a form is almost never the stable one, and many sites have none. Of about 2,100, 99% lay over the mean of the two neighbouring charges in HSE06, and a neutral H atom by 1.7 to 3.2 eV. In eight small radicals in r²SCAN, each element's largest principal values were on average within 3% of those of PySCF with all electrons. In another, whose spin lies in a p orbital of O, r²SCAN's isotropic part there was 50% too large, and HSE06's 4%. At a Zn with spin in its d shell, the core's term that is left out can exceed the isotropic coupling. In six defects' cells in r²SCAN, four k-points moved the largest isotropic coupling by at most 3%, though in three the gap closed, so a larger cell, which wasn't tried, might not hold the electron so. LAK's and HSE06's values are at r²SCAN's structure, and would differ at their own. No second code has repeated a film.", "lab_check": "Against the largest principal values at ten nuclei, of interstitial Zn in ZnSe, H in CaF₂, muonium in MgO and the radicals ZnH, GaO and InO, HSE06's median miss was 5%, with eight within 30%, which passes our bars of 15% and three quarters. r²SCAN's was 5%, and LAK's 6%. But the only Ga and In among them, in GaO and InO, were 46 and 68% too small in HSE06, 30 and 44% in r²SCAN, and 10 and 12% in LAK. We found no measured coupling of a vacancy, or in a film.", "series": "Hyperfine couplings: added H atoms in amorphous Ga–Zn oxide (Ga:Zn = 1:2)", "cell": {"name": "cell 2, site 95", "atoms_with_no_defect": "Ga24 Zn48 O84", "side_Å": 12.45, "film's_density_g/cm³": 5.14}, "charge": "0", "hydrogen_is": "H on metal", "about_this_form": ["This form is a minimum in r²SCAN, but not in HSE06. Relaxing it in HSE06 in our DFT code led to another structure, with a move of 1.6 Å and a formation energy about 2.0 eV lower, whose highest electron lies in the conduction band. All values here, HSE06's included, are at r²SCAN's structure."], "electrons": "one fewer than O²⁻, OH⁻, H⁻ and H₂ need, as with a neutral H atom or a hole on O", "energy_over_the_mean_of_the_two_neighbouring_charges'_forms_(at_−1,_the_one_that_was_searched_as_H⁻_on_metal)_in_HSE06_in_dft,_which_is_positive_if_this_form_is_never_the_stable_one_eV": 1.78, "spin's_spread": {"r²SCAN": 0.038, "LAK": 0.038, "HSE06": 0.032}, "atom_with_the_most_spin_in_its_sphere": {"r²SCAN": "H 156", "LAK": "H 156", "HSE06": "H 156"}, "nuclei,_which_are_any_H_and_the_atoms_with_the_most_spin_or_contact_density": [{"nucleus": "¹H of atom 156", "neighbours_(and_how_many_O_each_metal_has)": "Zn at 1.85 Å (4 O), Zn at 1.86 Å (4 O); nearest O at 2.37 and 2.47 Å", "spin_in_s,_p_and_d": {"r²SCAN": "0.236 0.001 0.000", "LAK": "0.236 0.001 0.000", "HSE06": "0.263 0.000 0.000"}, "isotropic_coupling_MHz": {"HSE06": 999}, "principal_values_MHz": {"HSE06": [997, 999, 1003]}}, {"nucleus": "¹⁷O of atom 123", "neighbours_(and_how_many_O_each_metal_has)": "Zn at 1.95 Å (4 O), Zn at 1.96 Å (4 O), Zn at 1.97 Å (5 O), Zn at 2.08 Å (5 O)", "from_the_defect_Å": 2.37, "in_the_perfect_film": "Zn at 1.91 Å (4 O), Zn at 1.92 Å (4 O), Zn at 1.96 Å (4 O), Zn at 2.15 Å (5 O)", "moved_from_there_Å": 0.16, "spin_in_s,_p_and_d": {"r²SCAN": "0.007 0.159 0.000", "LAK": "0.007 0.169 0.000", "HSE06": "0.007 0.163 0.000"}, "isotropic_coupling_MHz": {"HSE06": -51}, "principal_values_MHz": {"HSE06": [-20, -20, -114]}}, {"nucleus": "⁶⁷Zn of atom 56", "neighbours": "O at 1.93, 1.95, 1.98 and 2.16 Å; H at 1.85 Å; nearest metal Zn at 2.77 Å", "from_the_defect_Å": 1.85, "in_the_perfect_film": "O at 1.91, 1.92, 1.95 and 2.12 Å; nearest metal Zn at 2.75 Å", "moved_from_there_Å": 0.15, "spin_in_s,_p_and_d": {"r²SCAN": "-0.010 0.004 0.056", "LAK": "-0.011 0.002 0.059", "HSE06": "-0.011 0.006 0.048"}, "isotropic_coupling_MHz": {"HSE06": -49.7}, "principal_values_MHz": {"HSE06": [-36.9, -50.4, -61.7]}}, {"nucleus": "⁶⁷Zn of atom 49", "neighbours": "O at 1.95, 1.96, 2.02 and 2.10 Å; H at 1.86 Å; nearest metal Zn at 2.88 Å", "from_the_defect_Å": 1.86, "in_the_perfect_film": "O at 1.92, 1.93, 2.01 and 2.05 Å; nearest metal Zn at 2.82 Å", "moved_from_there_Å": 0.12, "spin_in_s,_p_and_d": {"r²SCAN": "-0.008 0.003 0.051", "LAK": "-0.008 0.001 0.054", "HSE06": "-0.008 0.005 0.044"}, "isotropic_coupling_MHz": {"HSE06": -36.1}, "principal_values_MHz": {"HSE06": [-22.7, -39.4, -46.3]}}, {"nucleus": "¹⁷O of atom 72", "neighbours_(and_how_many_O_each_metal_has)": "Ga at 1.83 Å (4 O), Zn at 1.93 Å (4 O), Zn at 2.00 Å (4 O)", "from_the_defect_Å": 2.56, "in_the_perfect_film": "Ga at 1.83 Å (4 O), Zn at 1.92 Å (4 O), Zn at 2.00 Å (4 O)", "moved_from_there_Å": 0.05, "spin_in_s,_p_and_d": {"r²SCAN": "0.001 0.043 0.000", "LAK": "0.001 0.044 0.000", "HSE06": "0.001 0.038 0.000"}, "isotropic_coupling_MHz": {"HSE06": -8.0}, "principal_values_MHz": {"HSE06": [-0.2, -0.3, -23.4]}}, {"nucleus": "⁶⁷Zn of atom 41", "neighbours": "O at 1.91, 1.97, 2.06, 2.10 and 2.47 Å; nearest metal Zn at 2.91 Å", "from_the_defect_Å": 3.53, "in_the_perfect_film": "O at 1.92, 1.96, 2.05 and 2.10 Å; nearest metal Zn at 2.89 Å", "moved_from_there_Å": 0.09, "spin_in_s,_p_and_d": {"r²SCAN": "-0.001 0.000 0.004", "LAK": "-0.001 0.000 0.004", "HSE06": "-0.001 0.000 0.002"}, "isotropic_coupling_MHz": {"HSE06": -3.0}, "principal_values_MHz": {"HSE06": [-1.9, -3.3, -3.7]}}, {"nucleus": "⁶⁷Zn of atom 69", "neighbours": "O at 1.90, 1.93, 2.05 and 2.24 Å; nearest metal Ga at 3.17 Å", "from_the_defect_Å": 2.8, "in_the_perfect_film": "O at 1.90, 1.92, 2.06 and 2.25 Å; nearest metal Ga at 3.15 Å", "moved_from_there_Å": 0.03, "spin_in_s,_p_and_d": {"r²SCAN": "-0.001 -0.001 0.000", "LAK": "-0.001 -0.001 0.000", "HSE06": "-0.001 -0.001 0.000"}, "isotropic_coupling_MHz": {"HSE06": -4.0}, "principal_values_MHz": {"HSE06": [-3.9, -4.0, -4.2]}}], "ESR_pattern's_standard_deviation_mT": {"whole": {"r²SCAN": 16.3, "LAK": 16.2, "HSE06": 17.9}, "without_the_nucleus_that_adds_most": {"r²SCAN": 0.8, "LAK": 1.0, "HSE06": 0.7}}, "run_times": ["r²SCAN single point with spin, and hyperfine couplings, in VASP (157 atoms): 2,388 s on 16 vCPUs (AMD EPYC).", "LAK single point with spin, and hyperfine couplings, in VASP (157 atoms): 1,792 s on 16 vCPUs (AMD EPYC).", "HSE06 single point with spin, and hyperfine couplings, in VASP (157 atoms): 4,061 s on 32 vCPUs (Intel Xeon)."]}